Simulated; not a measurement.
{"formula": "Ga2SbAs", "space_group": "P-4m2", "property": "point defect", "of": {"defect": "Pm on Ga's site"}, "method": {"name": "r²SCAN+rVV10 supercell at one k-point, searched from several starting structures in PBEsol, corrected for its size, and set against HSE06's band edges, with the 4f electrons of Pm held in the core, as many as Pm³⁺ has", "program": "VASP 6.6.1, with our DFT code for the band edges and the permittivity, and pydefect 0.10.1 for the correction", "known_error": "This sort of defect wasn't checked systematically, but donors' levels deeper than 0.1 eV were 0.4 eV from measured ones on average, and anion vacancies' 0.6 eV; any level at which the 4f shell of Pm gains or loses an electron is missing, and so is any charge that needs one; formation energies were 0.5 eV off for Schottky and Frenkel pairs, nearly all in halides, and a like calculation of neutral oxygen vacancies was 0.8 eV off."}, "notes": ["Charges from +2 to −2 were calculated, in a supercell of 48 atoms whose images lie 11.0 Å apart. There, at one mean-value k-point, away from Γ, VASP relaxed 15 defect structures with PBEsol, and then, with r²SCAN+rVV10, the best at each charge that the defect held. A relaxation stops, often at its first step in the second functional, once it is predicted to gain under 4 meV more in the first or 8 meV in the second, and that gain is counted. One that runs out of steps may have up to 50 meV left. The size correction (after Kumagai and Oba) uses a static permittivity of 15.9. Across a direct gap of only 0.32 eV that permittivity may be too large, and so the correction too small.", "The 4f electrons of Pm are held in the core, so any band edge, level or trapping that they would bring is left out.", "The remaining notes are on the crystal's structure and ground state.", "The ground state's two gaps alone don't show whether spin–orbit coupling has inverted the bands.", "With spin–orbit coupling a gap in r²SCAN+rVV10 is usually too narrow, unless the bands are inverted, so it needn't be nearer the real one than the gap without."], "caution": "Some of these results are doubtful; see the notes after them.", "values": {"host_band_gap_eV": 0.66, "stable_charges": [0], "transition_levels": [], "formation_energy_with_fermi_level_at_valence_band_top_eV": {"+2": 3.34, "+1": 2.71, "0": 2.37, "-1": 3.67}, "formation_energy_with_fermi_level_in_mid_gap_eV": 2.37, "growth_for_these_energies": {"favours_the_defect": "most", "chemical_potentials_from_elements_at_0_K_eV": {"Pm": -2.75, "Ga": 0.0}, "in_equilibrium_with": ["the phases into which the crystal would decompose, in its place", "solid GaSb from the Materials Project", "solid PmAs (structure by analogy)"]}}, "structure": {"cell": {"a": 4.157, "c": 5.88}, "sites": [["Ga", "2g", 0, 0.5, 0.2672], ["Sb", "1a", 0, 0, 0], ["As", "1c", 0.5, 0.5, 0.5]], "relaxed_in": "r²SCAN+rVV10", "starting_structure": "an ordered model of a disordered alloy, made by putting other elements into a structure from the Materials Project or the Crystallography Open Database and relaxing it with the learned potential PET-OMat"}, "ground_state": {"method": "r²SCAN+rVV10", "program": "our DFT code", "energy_above_hull_meV_per_atom": 35, "magnetic_order": "none"}, "notes_on_the_results": {"notes": ["Aligned by the mean electrostatic potential, HSE06's valence-band top lies 0.14 eV below r²SCAN+rVV10's, and its conduction-band bottom 0.24 eV above r²SCAN+rVV10's, whose gap is 0.28 eV with the supercell's settings. These values leave out spin–orbit coupling, which narrows the ground state's gap by 0.18 eV. Unless it is said below, a deep level stays put while those edges move, so its depth changes by that edge's shift.", "The defect is neutral at every Fermi level, with no level in the gap. No positive state was found to be stable in the gap (though the crossing (+1/0) lies only 0.35 eV inside the valence band).", "At a charge of 0, it has 2 As at 2.78 Å, 2 Sb at 2.91 to 3.30 Å and 3 Ga at 3.26 to 3.36 Å, where Ga had 2 As at 2.49 Å and 2 Sb at 2.61 Å, and lies 1.1 Å off the site.", "These energies put the crystal 35 meV per atom above its competing phases of other formulas, so it is taken as level with them, which narrows the chemical potentials' range or fixes them.", "With the Fermi level at the valence-band top, the formation energy is 5.14 eV at a charge of −2. By these runs that charge is never stable, and in a larger cell the defect may not keep it.", "At a charge of +2, +1 and −1, where it isn't stable, the last carriers may be the band's own, which only so small a cell holds near the defect. An electron that might trap itself beside it wasn't sought. Only the nearest neighbours are listed, so longer bonds may be left out.", "The remaining notes are on the crystal's structure and ground state.", "In r²SCAN+rVV10, a gap as narrow as this crystal's is often half the real one, or less."]}, "run_times": {"this_property": ["Our DFT code, r²SCAN single point, 2 runs (4 atoms): 5 s (96 k-points) and 7 s (392 k-points) on 4 vCPUs (AMD EPYC).", "Our DFT code, r²SCAN single point with band energies, 4 runs (4 atoms): from 7 s (216 k-points, bands at 13 k-points) to 9 s (216 k-points, bands at 138 k-points) on 4 vCPUs (AMD EPYC), summing to 30 s.", "Our DFT code, HSE06 single point with band energies (4 atoms, 245 k-points, bands at 3 k-points): 44 s on 16 vCPUs (AMD EPYC).", "Our DFT code, r²SCAN DFPT Γ-point phonons, permittivity and Born charges with their ground state (4 atoms, 392 k-points, 4,400-point k-mesh for the density and further k-points of its own for the field's response): 47 s on 16 vCPUs (AMD EPYC).", "pydefect, finite-size charge corrections, 18 runs: 2 s each on 4 vCPUs (AMD EPYC), summing to 36 s.", "Its runs, timed or not, include those on the perfect crystal, and any on an element, but not those behind its hull of competing phases."]}}